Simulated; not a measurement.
{"material": "amorphous SiO₂/largely crystalline HfO₂ with an oxide layer of 75% La and 25% Sm", "family": "dipole layers between amorphous silica and largely crystalline hafnia", "design": {"dopant": "La", "codopant": "Sm", "share": 25}, "added_cations_1e14_per_cm2": {"La": 5.44, "Sm": 1.81}, "method": "Learned potentials made this structure. NEP89 quenched the two films, and PET-MAD relaxed them, and then, with every mass set to 25 u, melted the middle of the stack at 5000 K, held it at 3200 K for 4.5 ps, cooled it to 1400 K in 9 ps and then to 100 K, and relaxed it. r²SCAN in our DFT code at 500 eV (PAW, Γ point, dipole correction) then relaxed it for up to 12 steps, towards 0.12 eV/Å. Atoms tagged 0 stayed where the potentials put them, and those tagged 2 moved as one body. The undoped stacks' and crystalline oxides' values were calculated beforehand in our DFT code, with the same PAW files. A threshold shift is the vacuum step of a blank, which is the same stack with a layer of HfO₂, less this stack's. The learned potential is poor for open 4f shells, so it melted Y in place of Sm, and only the DFT relaxation tells the two apart. There Sm is trivalent, with its 4f electrons held in the core, so their levels are left out of the gap.", "check_against_measurements": "This method missed its check: for six elements, differences between mean shifts were 0.32 V off, where 0.25 was allowed and predicting no change gives 0.44. That supports a large change's direction, and not its size. The other quantities are unchecked. No measured shift was compared for Sm.", "limits": "There is no silicon channel, gate metal or fixed charge, and the layer was put at the interface by hand. The potentials have no explicit long-range electrostatics. PET-MAD's energies favour large dipoles more than r²SCAN's do, so it probably exaggerates differences between layers. The slab's free faces can set its gap. The melt's height is fixed by an assumed volume for each oxide, which the added thickness mostly repeats.", "note": "This is one small glass. Its step scatters from glass to glass by 0.6 to 1.2 V, depending on the layer, so only the mean of many is a prediction. A state's shares are as our DFT code divides it among the atoms, and another division would give other shares.", "caution": "Some of these results are doubtful; see the notes after them.", "zero_of_the_shifts": "The blank only adds HfO₂ to HfO₂, which should shift nothing, yet its vacuum step lies 0.26 ± 0.05 V from that of the stack with no layer, for an unknown cause. So the zero of these shifts is unsure by about that much, and those from the blank were mostly more negative than the measured ones.", "threshold_shift_of_all_cells_V": {"mean": -0.629, "standard_error": 0.072, "cells": 127, "mean_from_the_stack_with_no_layer": -0.373}, "r2SCAN": {"vacuum_step_hafnia_less_silica_eV": -0.367, "slab_gap_eV": 4.198, "highest_filled_state_shares": {"O": 0.95, "Si": 0.02, "Hf": 0.02, "Sm": 0.0, "La": 0.01}, "lowest_empty_state_shares": {"O": 0.65, "Si": 0.26, "Hf": 0.01, "Sm": 0.01, "La": 0.08}, "threshold_shift_V": -0.64, "largest_force_left_eV_per_angstrom": 0.087, "dopants": {"La": {"effective_coordination_number": 5.14, "oxygen_bond_angstrom": 2.447, "share_of_its_oxygens_on_Si": 0.61, "share_of_its_oxygens_on_Hf": 0.43}, "Sm": {"effective_coordination_number": 6.31, "oxygen_bond_angstrom": 2.353, "share_of_its_oxygens_on_Si": 0.46, "share_of_its_oxygens_on_Hf": 0.54}}, "Si_O_Si_bridges": 39, "oxygens_on_one_Si": 17, "O_O_bonds": 0}, "structure_from_the_learned_potentials": {"cell_angstrom": [10.5, 10.5, 29.0], "elements": "O Si O Si O O O O O O Si O Si O O O O Si O Si O O O Si O O Si O O O O Si Si Si O O Si O Si O O O O O O O Si Si Si O Si O Si Si O Si O O O O Si O Si Si O O O O O O Si O O Hf O O Hf Hf Hf Hf O Hf O O Hf O Hf Hf Hf Hf O Hf O O O Hf O O Hf Hf O O O O O O O O O O O Hf Hf O O O O O Hf O Hf Hf O Hf Hf O O O Hf O O O O O O O Hf O O O O O O O O O O O O Sm La La O La La O Sm O O La La O O O", "tags": "01110011101001001010010001100110000011100011000111010000011110111111101121121222211212222111122112211222212212121121222121121112222112111112121111111111111111111111", "positions_angstrom": [[3.092, 1.121, 7.386], [0.261, 8.624, 11.358], [5.27, 6.36, 9.528], [5.492, 7.885, 10.113], [2.183, 6.984, 5.595], [3.866, 6.94, 7.635], [1.505, 2.061, 9.477], [10.348, 7.694, 10.083], [1.111, 1.662, 12.246], [9.058, 6.115, 8.304], [2.885, 9.746, 10.387], [5.565, 9.463, 7.228], [1.804, 0.98, 8.351], [0.439, 5.104, 9.909], [3.583, 2.873, 5.572], [0.832, 9.074, 6.233], [9.05, 2.234, 10.423], [8.568, 6.41, 6.794], [2.013, 10.037, 9.07], [7.041, 9.083, 7.789], [3.903, 4.361, 7.869], [10.447, 7.658, 12.661], [1.005, 6.893, 7.906], [4.42, 4.039, 6.355], [9.868, 6.897, 5.904], [5.88, 7.775, 11.642], [6.924, 0.561, 14.218], [9.535, 0.22, 5.225], [8.294, 2.97, 7.854], [10.184, 5.506, 14.09], [3.2, 0.763, 11.054], [8.001, 0.454, 5.758], [0.483, 0.132, 5.96], [3.167, 1.306, 5.781], [6.786, 10.088, 5.02], [8.024, 4.979, 6.171], [1.818, 4.967, 10.795], [5.365, 5.613, 14.618], [8.556, 5.478, 13.726], [7.524, 7.674, 7.035], [7.779, 2.079, 5.579], [0.487, 0.898, 7.407], [6.764, 8.692, 9.351], [7.849, 6.716, 14.609], [7.997, 10.326, 7.287], [5.934, 3.531, 6.561], [3.774, 6.914, 5.991], [8.004, 2.937, 9.497], [2.036, 2.01, 11.006], [1.857, 8.988, 11.407], [7.532, 3.424, 6.503], [6.907, 5.184, 16.555], [3.947, 5.738, 8.742], [5.308, 9.598, 5.63], [4.627, 8.132, 5.279], [0.841, 7.464, 6.382], [4.285, 0.281, 5.213], [6.7, 3.506, 10.139], [5.545, 10.189, 13.972], [9.682, 9.783, 11.522], [1.921, 8.478, 15.242], [4.343, 5.45, 5.527], [10.463, 6.434, 9.068], [6.463, 6.38, 15.551], [8.155, 5.859, 12.23], [1.59, 5.641, 12.231], [2.55, 3.551, 11.121], [2.853, 5.799, 9.899], [1.079, 8.288, 16.597], [1.712, 0.873, 5.148], [0.803, 6.454, 13.365], [8.238, 10.105, 13.927], [3.858, 3.086, 21.973], [6.668, 8.245, 18.528], [2.829, 2.974, 18.296], [9.059, 8.332, 23.928], [1.432, 8.286, 18.659], [10.356, 3.081, 23.556], [2.444, 8.334, 22.455], [5.108, 3.082, 23.558], [6.579, 10.082, 22.166], [4.095, 10.094, 19.842], [5.446, 3.28, 18.023], [9.108, 6.581, 21.97], [9.292, 10.078, 19.804], [9.058, 1.334, 23.928], [10.356, 6.581, 23.556], [10.357, 10.08, 23.557], [7.693, 1.332, 22.452], [1.733, 4.897, 18.346], [2.854, 6.681, 18.302], [4.168, 3.059, 19.822], [7.924, 8.359, 20.297], [9.108, 10.08, 21.971], [3.81, 8.334, 23.931], [6.762, 4.862, 18.532], [5.259, 8.384, 20.036], [3.809, 4.838, 23.932], [2.443, 4.835, 22.456], [4.146, 6.569, 19.867], [5.217, 1.303, 19.834], [1.0, 4.832, 23.978], [3.809, 1.335, 23.93], [9.059, 4.833, 23.929], [1.331, 6.584, 22.167], [8.047, 6.69, 18.356], [9.109, 3.082, 21.97], [6.252, 8.331, 23.976], [0.229, 3.65, 18.799], [6.581, 3.081, 22.167], [0.346, 6.373, 18.692], [5.107, 10.081, 23.557], [1.466, 1.277, 18.616], [10.476, 1.318, 20.0], [6.252, 1.331, 23.979], [8.137, 3.109, 18.139], [1.33, 3.082, 22.169], [1.33, 10.084, 22.168], [7.694, 4.832, 22.452], [7.951, 1.297, 20.229], [2.443, 1.333, 22.456], [9.276, 6.727, 19.883], [2.679, 10.085, 18.41], [7.693, 8.332, 22.453], [5.048, 9.832, 16.003], [2.736, 4.838, 20.246], [1.782, 4.483, 16.388], [3.858, 10.083, 21.972], [5.107, 6.581, 23.556], [6.579, 6.581, 22.165], [3.859, 6.584, 21.972], [8.216, 4.827, 20.236], [8.051, 9.908, 18.173], [1.001, 8.332, 23.98], [0.571, 1.662, 16.868], [2.735, 1.346, 20.358], [9.215, 2.95, 19.856], [5.326, 4.763, 20.111], [0.196, 10.018, 18.294], [1.001, 1.331, 23.98], [5.395, 9.892, 17.998], [6.252, 4.83, 23.978], [10.466, 8.388, 20.13], [5.533, 6.523, 18.386], [8.039, 4.043, 14.158], [4.247, 2.888, 13.804], [1.835, 7.092, 14.381], [3.971, 1.047, 15.913], [7.084, 1.731, 13.109], [9.376, 1.297, 12.511], [4.057, 3.675, 15.987], [9.903, 10.329, 15.998], [9.802, 1.771, 14.605], [6.085, 3.877, 12.721], [3.128, 0.794, 13.83], [1.255, 9.782, 14.505], [6.714, 1.34, 18.205], [6.216, 7.909, 16.216], [2.722, 8.312, 20.328], [7.81, 8.211, 12.526], [9.972, 3.485, 16.022], [3.486, 8.82, 15.378], [6.838, 0.761, 15.858], [4.176, 8.875, 10.041]]}, "structure_after_r2SCAN": {"cell_angstrom": [10.5, 10.5, 29.0], "elements": "O Si O Si O O O O O O Si O Si O O O O Si O Si O O O Si O O Si O O O O Si Si Si O O Si O Si O O O O O O O Si Si Si O Si O Si Si O Si O O O O Si O Si Si O O O O O O Si O O Hf O O Hf Hf Hf Hf O Hf O O Hf O Hf Hf Hf Hf O Hf O O O Hf O O Hf Hf O O O O O O O O O O O Hf Hf O O O O O Hf O Hf Hf O Hf Hf O O O Hf O O O O O O O Hf O O O O O O O O O O O O Sm La La O La La O Sm O O La La O O O", "tags": "01110011101001001010010001100110000011100011000111010000011110111111101121121222211212222111122112211222212212121121222121121112222112111112121111111111111111111111", "positions_angstrom": [[3.092, 1.121, 7.386], [0.384, 8.55, 11.352], [5.308, 6.327, 9.482], [5.546, 7.84, 10.095], [2.183, 6.984, 5.595], [3.866, 6.94, 7.635], [1.498, 2.007, 9.515], [10.417, 7.577, 10.127], [1.343, 1.665, 12.28], [9.058, 6.115, 8.304], [2.957, 9.706, 10.302], [5.565, 9.463, 7.228], [1.804, 0.98, 8.351], [0.503, 4.998, 9.807], [3.583, 2.873, 5.572], [0.832, 9.074, 6.233], [9.131, 2.286, 10.391], [8.568, 6.41, 6.794], [2.046, 10.009, 9.014], [7.041, 9.083, 7.789], [3.903, 4.361, 7.869], [10.619, 7.61, 12.68], [1.005, 6.893, 7.906], [4.42, 4.039, 6.355], [9.868, 6.897, 5.904], [5.95, 7.718, 11.613], [7.104, 0.392, 14.147], [9.535, 0.22, 5.225], [8.294, 2.97, 7.854], [10.365, 5.419, 14.088], [3.326, 0.721, 10.941], [8.001, 0.454, 5.758], [0.483, 0.132, 5.96], [3.167, 1.306, 5.781], [6.786, 10.088, 5.02], [8.024, 4.979, 6.171], [1.872, 4.896, 10.714], [5.616, 5.477, 14.41], [8.762, 5.359, 13.625], [7.524, 7.674, 7.035], [7.779, 2.079, 5.579], [0.487, 0.898, 7.407], [6.807, 8.677, 9.344], [8.054, 6.574, 14.528], [7.997, 10.326, 7.287], [5.934, 3.531, 6.561], [3.774, 6.914, 5.991], [8.047, 2.948, 9.491], [2.194, 1.984, 10.985], [1.971, 8.934, 11.346], [7.532, 3.424, 6.503], [7.047, 5.034, 16.441], [3.947, 5.738, 8.742], [5.308, 9.598, 5.63], [4.627, 8.132, 5.279], [0.841, 7.464, 6.382], [4.285, 0.281, 5.213], [6.715, 3.459, 10.119], [5.756, 9.981, 13.896], [9.818, 9.718, 11.463], [2.145, 8.339, 15.139], [4.343, 5.45, 5.527], [10.486, 6.37, 9.06], [6.653, 6.226, 15.416], [8.426, 5.812, 12.131], [1.625, 5.491, 12.169], [2.72, 3.527, 10.974], [2.864, 5.852, 9.894], [1.35, 8.128, 16.513], [1.712, 0.873, 5.148], [0.953, 6.362, 13.328], [8.438, 9.975, 13.858], [4.215, 2.93, 21.875], [6.999, 8.096, 18.467], [3.144, 2.824, 18.204], [9.416, 8.177, 23.829], [1.754, 8.125, 18.566], [10.712, 2.926, 23.458], [2.801, 8.178, 22.357], [5.464, 2.926, 23.459], [6.936, 9.926, 22.067], [4.422, 9.928, 19.75], [5.736, 3.15, 17.953], [9.465, 6.425, 21.872], [9.638, 9.929, 19.709], [9.415, 1.179, 23.829], [10.712, 6.425, 23.457], [10.714, 9.925, 23.458], [8.05, 1.176, 22.354], [2.065, 4.754, 18.264], [3.194, 6.526, 18.201], [4.492, 2.911, 19.736], [8.262, 8.197, 20.192], [9.464, 9.925, 21.872], [4.167, 8.179, 23.833], [7.064, 4.727, 18.432], [5.606, 8.239, 19.985], [4.166, 4.683, 23.833], [2.8, 4.679, 22.358], [4.476, 6.426, 19.781], [5.53, 1.147, 19.761], [1.357, 4.676, 23.88], [4.166, 1.179, 23.832], [9.416, 4.678, 23.83], [1.687, 6.428, 22.068], [8.379, 6.533, 18.223], [9.466, 2.926, 21.871], [6.609, 8.175, 23.877], [0.54, 3.542, 18.708], [6.938, 2.926, 22.069], [0.682, 6.222, 18.61], [5.464, 9.925, 23.458], [1.81, 1.105, 18.514], [10.807, 1.186, 19.882], [6.608, 1.176, 23.88], [8.483, 3.023, 18.02], [1.687, 2.926, 22.07], [1.687, 9.928, 22.069], [8.051, 4.676, 22.354], [8.299, 1.149, 20.122], [2.799, 1.177, 22.358], [9.597, 6.568, 19.772], [3.027, 9.914, 18.291], [8.05, 8.177, 22.354], [5.28, 9.632, 15.94], [3.075, 4.679, 20.148], [2.066, 4.326, 16.31], [4.215, 9.927, 21.874], [5.463, 6.425, 23.458], [6.936, 6.426, 22.067], [4.216, 6.429, 21.873], [8.54, 4.685, 20.142], [8.412, 9.718, 18.054], [1.358, 8.176, 23.881], [0.902, 1.52, 16.783], [3.06, 1.186, 20.251], [9.546, 2.814, 19.76], [5.666, 4.615, 20.024], [0.548, 9.875, 18.22], [1.358, 1.175, 23.882], [5.7, 9.696, 17.924], [6.608, 4.675, 23.88], [10.793, 8.231, 20.028], [5.868, 6.4, 18.33], [8.26, 3.896, 13.964], [4.39, 2.711, 13.71], [2.076, 6.956, 14.274], [4.208, 0.888, 15.843], [7.19, 1.588, 13.068], [9.529, 1.279, 12.498], [4.288, 3.422, 15.935], [10.157, 10.198, 15.953], [9.949, 1.646, 14.658], [6.204, 3.754, 12.664], [3.368, 0.6, 13.748], [1.457, 9.632, 14.41], [7.03, 1.194, 18.084], [6.383, 7.736, 16.084], [3.059, 8.156, 20.224], [7.94, 8.106, 12.44], [10.27, 3.385, 16.009], [3.705, 8.707, 15.236], [7.022, 0.585, 15.774], [4.244, 8.834, 9.972]]}, "notes_on_the_results": {"known_limit": "Where our DFT code holds a lanthanide's 4f shell in the core, it uses pslibrary's PAW files with an added f projector. That projector was set by agreement with VASP, so a repeat in VASP isn't wholly independent. "}, "run_times": ["melt and quench of 2 cells with the learned potential PET-MAD, 64 runs (164 atoms): 2,258 to 6,462 s each on 4 vCPUs (AMD EPYC, Intel Xeon).", "r²SCAN relaxation in our DFT code, 128 runs (164 atoms): 135 to 974 s each on 16 vCPUs (AMD EPYC, Intel Xeon).", "HSE06 single point in our DFT code, 4 runs (164 atoms): 419 to 680 s each on 16 vCPUs (AMD EPYC, Intel Xeon)."]}